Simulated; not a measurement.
{"title": "Cd in place of Ga, by its depth in H-covered GaP(001)-2×2", "sort": "surface segregation", "process": "epitaxy on GaP from the vapour, or its doping, pretreatment or contamination", "equation": "Cd (deep) + Ga (shallow) → Cd (shallow) + Ga (deep)", "surface": "H-covered GaP(001)-2×2: rows of P dimers. One atom of each dimer bears H.", "series": [{"series": "surface segregation, as the dopant changes (its sublattice: cation sites; crystal: GaP; face: (001)-2×2; cover: H)", "what_changes": "the dopant", "here": "Cd"}, {"series": "surface segregation, as the crystal changes (dopant: Cd; its sublattice: cation sites; face: (001)-2×2; cover: H)", "what_changes": "the crystal", "here": "GaP"}], "method": {"slab": "The slab has 15 atomic layers, and was built at the bulk's r²SCAN+rVV10 lattice constants. Its lowest two layers are held, as is the underside's ending of H on three dangling bonds in four. The top's reconstruction and cover were chosen, and weren't tested against others. The dopant was relaxed from the lattice's sites. No other form, such as an interstitial, was searched for. For this record DFT relaxed all but the 28 held atoms of the slab's 136 (CdGa₅₅P₆₄H₁₆), in a periodic cell of 10.87 by 10.87 Å at 90° (1.18 nm²) that is 32.5 Å high.", "dft": "Plane-wave PAW DFT in our DFT code, with a cutoff of 510 eV (around which the plane waves fade out), a 2×2 mesh of k-points shifted from Γ by 0.5 and 0.5 of a step, Gaussian smearing of 0.02 eV and a dipole correction. Structures were converged on r²SCAN+rVV10's own forces, to 0.03 eV/Å unless a doubt says otherwise, by our optimiser, in which a learned potential only chooses the next point. Each energy is then a single point with a search for lower electronic states, magnetic ones included. The values in HSE06-D3(BJ), rev-vdW-DF2 and RPBE are such single points on r²SCAN+rVV10's structures, and not those methods' own minima or saddles. RPBE has no dispersion term, so can put a state that dispersion binds, as it does a large adsorbed molecule, far too high. The values on a finer k-mesh are single points on the same structures.", "search": "Each slab was relaxed by DFT from the built lattice, with no search for rebuilt forms, so a lower form may exist."}, "known_errors": ["This sort of step missed our check against measurements. Against 6 measured segregation enthalpies on Si(001) and Ge(001), r²SCAN+rVV10 was off by 0.29 eV on average (53% of their mean size), and too low in 4. On the same structures the error was 0.30 eV (53%) in HSE06-D3(BJ), 0.26 eV (47%) in rev-vdW-DF2, 0.28 eV (51%) in RPBE. Of 9 differences over 0.3 eV between those cases, r²SCAN+rVV10 had the right sign in 8, and was off by 0.39 eV (72%) on average. The references are all one laboratory's, from growth that may not have reached equilibrium, and no compound was checked.", "On our structures, mostly of non-metals, VASP's single points repeated 133 of r²SCAN+rVV10's barriers to 0.008 eV on average (1% of their mean size), and 159 reaction energies to 0.012 eV (1%). A finer k-mesh moved such values by under 0.01 eV on average (under 1%), and by 0.17 eV at most.", "Segregation energies can depend more on the k-mesh than that average, where the dopant gives a carrier. A dopant can also give its carrier to the surface's own states, and its energy then needn't have levelled off by the deep reference's layer.", "Energies are electronic ones, extrapolated to no smearing, with no zero-point, thermal or entropy terms and no spin–orbit coupling. They hold for this slab and coverage, and the slab's size wasn't varied for this case."], "values": [{"quantity": "segregation energy to the second atomic layer", "definition": "The neutral slab's energy with the Cd atom there, less that with it in the tenth atomic layer, so it's negative where the shallower site is favoured. There is one Cd atom to 118 Å² of the face, so neither state is the dilute bulk's. Where a layer has several such sites, the lowest counts.", "eV": {"r²SCAN+rVV10": -0.51, "HSE06-D3(BJ)": -0.58, "rev-vdW-DF2": -0.49, "RPBE": -0.54, "r²SCAN+rVV10 on a finer k-mesh": -0.46}, "agreement": "The slab's 3 methods with dispersion agree on the sign, and span 0.09 eV, or 18% of r²SCAN+rVV10's value. RPBE, without dispersion, has the same sign as r²SCAN+rVV10."}, {"quantity": "segregation energy to the fourth atomic layer", "definition": "As for the value before, at this site.", "eV": {"r²SCAN+rVV10": -0.42, "HSE06-D3(BJ)": -0.44, "rev-vdW-DF2": -0.4, "RPBE": -0.44, "r²SCAN+rVV10 on a finer k-mesh": -0.4}, "agreement": "The slab's 3 methods with dispersion agree on the sign, and span 0.04 eV, or 10% of r²SCAN+rVV10's value. RPBE, without dispersion, has the same sign as r²SCAN+rVV10."}, {"quantity": "segregation energy to the sixth atomic layer", "definition": "As for the value before, at this site.", "eV": {"r²SCAN+rVV10": 0.02, "HSE06-D3(BJ)": 0.01, "rev-vdW-DF2": 0.0, "RPBE": -0.01, "r²SCAN+rVV10 on a finer k-mesh": 0.0}, "agreement": "The slab's 3 methods with dispersion span 0.02 eV."}, {"quantity": "segregation energy to the eighth atomic layer", "definition": "As for the value before, at this site.", "eV": {"r²SCAN+rVV10": -0.08, "HSE06-D3(BJ)": -0.08, "rev-vdW-DF2": -0.08, "RPBE": -0.08, "r²SCAN+rVV10 on a finer k-mesh": -0.07}, "agreement": "The slab's 3 methods with dispersion agree on the sign, and span 0.00 eV. RPBE, without dispersion, has the same sign as r²SCAN+rVV10."}], "notes": ["HSE06-D3(BJ)'s values are less sure, since the program warned of the state “Cd in the sixth atomic layer” (gap may close).", "In HSE06-D3(BJ) the total moment of 4 of the states doesn't fit the number of electrons, since levels are partly filled over the k-points. A state with a gap may lie lower in that method.", "In HSE06-D3(BJ) the atoms' moments differ much from r²SCAN+rVV10's in the state “Cd in the sixth atomic layer”."], "states": {"about": "All of these are r²SCAN+rVV10's, unless a key names another method. An atom's number is its place in the cell, and a bonded neighbour is any atom within about 1.3 times the sum of the covalent radii, which at a saddle can be a mere contact. Bader's charges are left out where their basins were doubtful, and on a slab with covalent bonds between like atoms, where their signs can mislead. Löwdin's are on another scale, and are too positive by the electrons that their orbitals miss, as their mean shows. A slab's gap and edges are those of the whole thin slab at its k-points, surface states and underside included, so they aren't the material's own. Those points omit Γ, so they can overstate even the slab's gap, and serve only to compare states. The dipole is the whole cell's, and is positive where its positive end is on top.", "each": [{"state": "Cd in the second atomic layer", "formula": "CdGa₅₅P₆₄H₁₆", "forms_relaxed_by_dft": 1, "bonded_neighbours_Å": {"Cd12": "P18 2.52, P19 2.56, P1 2.59, P4 2.63"}, "loewdin_charges_e": {"Cd12": 1.27, "mean of all atoms": 0.03}, "gap_eV": {"r²SCAN+rVV10": 0.0, "HSE06-D3(BJ)": 0.0}, "dipole_e_Å": -0.21, "positions_Å": "P1 3.35 1.88 26.27; P4 6.19 4.92 25.93; Cd12 5.33 2.69 24.83; P18 6.91 1.32 23.44; P19 4.14 4.11 23.06"}, {"state": "Cd in the fourth atomic layer", "formula": "CdGa₅₅P₆₄H₁₆", "forms_relaxed_by_dft": 2, "bonded_neighbours_Å": {"Cd28": "P36 2.51, P34 2.52, P20 2.55, P18 2.56"}, "loewdin_charges_e": {"Cd28": 1.3, "mean of all atoms": 0.03}, "gap_eV": {"r²SCAN+rVV10": 0.0, "HSE06-D3(BJ)": 0.0}, "dipole_e_Å": -0.22, "positions_Å": "P18 6.75 1.32 23.63; P20 9.64 4.20 23.63; Cd28 8.18 2.77 22.09; P34 9.55 1.40 20.48; P36 6.83 4.12 20.46"}, {"state": "Cd in the sixth atomic layer", "formula": "CdGa₅₅P₆₄H₁₆", "forms_relaxed_by_dft": 1, "bonded_neighbours_Å": {"Cd44": "P50 2.48, P51 2.50, P36 2.50, P33 2.50"}, "loewdin_charges_e": {"Cd44": 1.32, "mean of all atoms": 0.03}, "gap_eV": {"r²SCAN+rVV10": 0.0, "HSE06-D3(BJ)": 0.07}, "dipole_e_Å": -0.29, "positions_Å": "P33 4.11 1.25 20.66; P36 6.97 4.13 20.64; Cd44 5.50 2.72 19.19; P50 6.91 1.32 17.69; P51 4.04 4.19 17.80"}, {"state": "Cd in the eighth atomic layer", "formula": "CdGa₅₅P₆₄H₁₆", "forms_relaxed_by_dft": 2, "bonded_neighbours_Å": {"Cd62": "P68 2.49, P69 2.49, P51 2.51, P54 2.51"}, "loewdin_charges_e": {"Cd62": 1.32, "mean of all atoms": 0.03}, "gap_eV": {"r²SCAN+rVV10": 0.0, "HSE06-D3(BJ)": 0.0}, "dipole_e_Å": -0.28, "positions_Å": "P51 4.04 4.04 17.99; P54 6.91 6.91 17.99; Cd62 5.47 5.47 16.51; P68 6.89 4.05 15.03; P69 4.05 6.89 15.03"}, {"state": "Cd in the tenth atomic layer", "formula": "CdGa₅₅P₆₄H₁₆", "forms_relaxed_by_dft": 1, "bonded_neighbours_Å": {"Cd76": "P83 2.48, P82 2.49, P65 2.50, P68 2.50"}, "loewdin_charges_e": {"Cd76": 1.32, "mean of all atoms": 0.03}, "gap_eV": {"r²SCAN+rVV10": 0.0, "HSE06-D3(BJ)": 0.0}, "dipole_e_Å": -0.28, "positions_Å": "P65 4.02 1.33 15.21; P68 6.89 4.20 15.21; Cd76 5.47 2.74 13.75; P82 6.90 1.31 12.30; P83 4.06 4.19 12.32"}]}, "run_times": ["r²SCAN+rVV10 relaxation in our DFT code, with the learned potential PET-MAD choosing the steps, 7 runs (136 atoms): 453 to 1,965 s each on 16 vCPUs (AMD EPYC, Intel Xeon).", "r²SCAN+rVV10 single point in our DFT code, with a search for lower electronic states, 7 runs (136 atoms): 212 to 745 s each on 16 vCPUs (AMD EPYC, AMD EPYC 9755, Intel Xeon).", "rev-vdW-DF2 single point in our DFT code, with a search for lower electronic states, 5 runs (136 atoms): 238 to 446 s each on 16 vCPUs (AMD EPYC 9755, Intel Xeon).", "RPBE single point in our DFT code, with a search for lower electronic states, 5 runs (136 atoms): 240 to 597 s each on 16 vCPUs (AMD EPYC 9755, Intel Xeon).", "HSE06-D3(BJ) single point in our DFT code, with a search for lower electronic states, 5 runs (136 atoms): 29 to 45 s each on one H100.", "r²SCAN+rVV10 single point in our DFT code, with a search for lower electronic states, 5 runs (136 atoms): 262 to 599 s each on 60 vCPUs (AMD EPYC)."]}